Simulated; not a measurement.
{"formula": "Ti4MnIr", "space_group": "P4/mmm", "property": "Bader charges", "method": {"name": "r²SCAN, with Bader's analysis of an all-electron density by linearised augmented plane waves (LAPW), on the structure that was relaxed by PAW", "program": "The DFT code, after a first analysis in the DFT code", "known_error": "LAPW is used since a first analysis by PAW showed a very flat density between the atoms. There a small change of the density can create, remove or multiply the electrons outside the atoms, and the DFT code warns that even a small error or strain can change an atom's charge by over 1 e. We give no figure for LAPW's own error, and these values are for one functional, one volume and one k-mesh, and for its default basis. A larger basis can still change or remove a faint maximum."}, "notes": ["Sites are numbered by element in the order of the structure's list, and are given only where an element's atoms differ by 0.05 e or more.", "A Bader charge is not an oxidation state: in a salt it's usually smaller, and in an alloy it also counts how the atoms share the space.", "Our own script averages the atoms' charges, and gives any maximum of the density on a bond between two like atoms of a non-metal or metalloid to those atoms.", "Electrons between the atoms, as in an electride, count as an atom's unless the density has a maximum there.", "The values leave out spin–orbit coupling.", "The remaining notes are on the crystal's structure and ground state.", "r²SCAN can give a metal moments that are too large, or that the real one lacks, and can choose the wrong order."], "values": {"mean_charges_e": {"Ti": 0.83, "Mn": -1.28, "Ir": -1.86}, "charges_of_unlike_sites_e": {"Ti1": 0.91, "Ti2": 0.76}, "mean_basin_volumes_Å3": {"Ti": 12.1, "Mn": 18.1, "Ir": 22.8}, "electrons_outside_the_atoms_per_formula_unit": 0.19}, "structure": {"cell": {"a": 3.062, "c": 9.619}, "sites": [["Ti", "2g", 0, 0, 0.3361], ["Ti", "2h", 0.5, 0.5, 0.1514], ["Mn", "1a", 0, 0, 0], ["Ir", "1d", 0.5, 0.5, 0.5]], "relaxed_in": "r²SCAN", "starting_structure": "a calculated one from the Alexandria database"}, "ground_state": {"method": "r²SCAN", "program": "dft", "energy_above_hull_meV_per_atom": 69, "magnetic_order": "antiferromagnetic"}, "notes_on_the_results": {"notes": ["The density has maxima away from the nuclei, whose 0.19 electrons per formula unit belong to no atom.", "Those maxima are faint: on the way to a nearby nucleus the density falls by at most 0.11%. The charges of a formula unit's atoms add up to the electrons outside the atoms, and so depend on them too.", "A run by PAW on the same build, with a cutoff of 700 eV, has 0.17 electrons per formula unit outside the atoms, and the same charges within 0.01 e.", "The LAPW run was spin-polarised, and its cell of 12 atoms ended with an absolute magnetisation of 7.08 μB, for the first analysis's 6.95."]}, "run_times": {"this_property": ["r²SCAN single point with Bader charges (12 atoms, 512 k-points, spin-polarised): 23 s on 16 vCPUs (AMD EPYC).", "r²SCAN all-electron LAPW single point with Bader charges (12 atoms, 512 k-points, spin-polarised): 10 min on 4 vCPUs (Intel Xeon).", "r²SCAN single point with Bader charges (12 atoms, 512 k-points, spin-polarised, 700 eV cutoff): 71 s on 4 vCPUs (Intel Xeon).", "Together these used 53 vCPU-minutes."]}}